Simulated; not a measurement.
{"formula": "As4Se2S3", "space_group": "C2/c", "property": "Bader charges", "method": {"name": "r²SCAN+rVV10, with Bader's analysis of the density", "program": "our DFT code", "known_error": "In our tests on over 100 crystals, our DFT code's and VASP's mean charges of an element differed by 0.01 e in the median, and by about 0.3 e at most, in perchlorates, where our DFT code's match a calculation with all the electrons."}, "notes": ["Sites are numbered by element in the order of the structure's list, and are given only where an element's atoms differ by 0.05 e or more.", "A Bader charge is not an oxidation state: in a salt it's usually smaller, and in an alloy it also counts how the atoms share the space.", "Our own script averages the atoms' charges, and gives any maximum of the density on a bond between two like atoms of a non-metal or metalloid to those atoms."], "caution": "The crystal's structure or ground state is in some doubt; see the notes after the results.", "structure": {"cell": {"a": 9.996, "b": 11.161, "c": 8.758, "beta": 109.2}, "sites": [["As", "8f", 0.1029, 0.0693, 0.1504], ["As", "8f", 0.1064, 0.4435, 0.4834], ["Se", "8f", 0.1782, 0.3725, 0.9019], ["S", "4e", 0, 0.3389, 0.25], ["S", "8f", 0.0788, 0.1266, 0.5742]], "relaxed_in": "r²SCAN+rVV10", "starting_structure": "a calculated one from the Alexandria database"}, "values": {"mean_charges_e": {"As": 0.63, "Se": -0.35, "S": -0.6}, "charges_of_unlike_sites_e": {"As1": 0.76, "As2": 0.49}, "mean_basin_volumes_Å3": {"As": 21.1, "Se": 30.2, "S": 28.5}}, "ground_state": {"method": "r²SCAN+rVV10", "program": "our DFT code", "energy_above_hull_meV_per_atom": 93, "magnetic_order": "none"}, "notes_on_the_results": {"notes": ["The remaining notes are on the crystal's structure and ground state.", "At its size, the gap in r²SCAN+rVV10 is typically 20 to 40% too narrow, by our tests, and can be under half the real one."]}, "run_times": {"this_property": ["Our DFT code, r²SCAN+rVV10 single point with Bader charges (18 atoms, 100 k-points): 21 s on 16 vCPUs (AMD EPYC)."]}}